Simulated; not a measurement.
{"formula": "Mg6RhAg5", "space_group": "Immm", "property": "electric field gradients and quadrupole couplings", "method": {"name": "r²SCAN", "program": "dft", "known_error": "In our tests on 74 crystals, 83 quadrupole couplings of various elements lay typically 10% from the measured ones, and within 25% four times in five, though small ones can be far off."}, "notes": ["The gradients are for atoms at rest. Vzz is the tensor's principal value of largest size. A coupling is the size of eQVzz/h, for the isotope's tabulated quadrupole moment Q (Stone, IAEA, INDC(NDS)-0833, 2021). A site's number counts its element's sites in the structure's order."], "caution": "Some of these results are doubtful; see the notes after them.", "structure": {"cell": {"a": 4.607, "b": 6.551, "c": 13.852}, "sites": [["Mg", "4g", 0, 0.2339, 0], ["Mg", "8l", 0, 0.2578, 0.3401], ["Rh", "2b", 0, 0.5, 0.5], ["Ag", "2c", 0.5, 0.5, 0], ["Ag", "4i", 0, 0, 0.1711], ["Ag", "4j", 0.5, 0, 0.3314]], "relaxed_in": "r²SCAN", "starting_structure": "a calculated one from the Alexandria database"}, "values": {"sites": {"Mg1": {"Vzz_1e21_V_per_m2": -0.72, "asymmetry": 0.52, "Vzz_axis": "along a", "isotope": "25Mg", "quadrupole_coupling_size_MHz": 3.48, "highest_NQR_line_MHz": 0.996}, "Mg2": {"Vzz_1e21_V_per_m2": -0.7, "asymmetry": 0.08, "Vzz_axis": "along its bonds to Ag and Rh", "isotope": "25Mg", "quadrupole_coupling_size_MHz": 3.34, "highest_NQR_line_MHz": 1.0}, "Rh": {"Vzz_1e21_V_per_m2": 0.93, "asymmetry": 0.67}, "Ag1": {"Vzz_1e21_V_per_m2": -5.78, "asymmetry": 0.34}, "Ag2": {"Vzz_1e21_V_per_m2": 2.89, "asymmetry": 0.28}, "Ag3": {"Vzz_1e21_V_per_m2": -0.85, "asymmetry": 0.3}}}, "ground_state": {"method": "r²SCAN", "program": "dft", "energy_above_hull_meV_per_atom": 10, "magnetic_order": "none"}, "notes_on_the_results": {"notes": ["At Mg1, a coarser mesh of k-points changes the gradient by 6%.", "At Rh, Ag1, Ag2 and Ag3, a coarser mesh of k-points may change the gradient by up to a quarter, or by 0.04 × 10²¹ V/m² where it is small.", "The remaining notes are on the crystal's structure and ground state.", "The crystal's relaxation began in space group C2/m with 12 atoms in the primitive cell, and ended within 0.03 Å of the higher symmetry of space group Immm."]}, "run_times": {"this_property": ["r²SCAN single point with electric field gradients, 2 runs (12 atoms): 7 s (432 k-points) and 15 s (960 k-points) on 16 vCPUs (AMD EPYC)."]}}